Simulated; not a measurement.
{"material": "amorphous In₅₀Ga₂₈Zr₂₂ oxide", "family": "amorphous oxide semiconductors", "design": {"base": "In", "second": "Ga", "second_percent": 28, "third": "Zr", "third_percent": 22, "fourth": null, "fourth_percent": 0}, "nominal_atomic_percent": {"Ga": 10.73, "In": 19.16, "O": 61.69, "Zr": 8.43}, "method": "One cell of this glass, which learned potentials quenched from the melt and DFT then relaxed. One cell's values scatter about the glass's. Springs kept the hot anions from pairing. So fast a quench leaves more disorder than a real glass has, and the composition may really crystallise or unmix. VASP then calculated the cells in r²SCAN+rVV10 at one k-point, without spin. A cell counts as relaxed if no force is over 0.15 eV/Å. A learned potential proposes how the ions follow a strain or a field, and directions in which it slides are pinned. That can leave one cell's modulus a fifth too high. The moduli are Voigt's averages, an upper bound. Neighbours are counted within 1.32 times the cation's usual distance to its three nearest anions, and their means are over the cations. The mean bond length averages each kind of bond's median. The formation energy is from the elements' crystals and molecules, whose runs had their own cutoff and k-meshes, with no correction. The electrons' responses are plain r²SCAN's. The spectrum is of independent electrons on a finer mesh, with the empty bands raised by HSE06's shift. Tauc's line is fitted where α is 30,000 to 200,000 per cm, and no gap is given where it ends well below the cells' lowest transitions. The index is at 633 nm, from ε∞ in a finite field, with that spectrum's dispersion.", "check_against_measurements": {"summary": "Against measurements on dense films and bulk glasses of oxides and oxynitrides, this method's mean error, and its root-mean-square error in a change, were: density 1% low and 5% (45 cases); Young's modulus 18% low and 21% (29 cases); index 1% high and 3% (34 cases); dielectric constant κ 3% low and 37% (76 cases); Tauc gap 13% low and 23% (31 cases, and 1 with no value). Over amorphous materials of all sorts, they were 1% high and 2% for 50 bond lengths, and 1% high and 13% for 53 coordination numbers. No formation energy or thermal conductivity was compared.", "properties": {"density": {"bar": "met", "least_change_taken_as_resolved": "12%"}, "Young's modulus": {"bar": "missed, with an error in a change of 21% (23% among films), against a bar of 11% and 64% for predicting no change", "least_change_taken_as_resolved": "26%"}, "refractive index": {"bar": "missed, with an error in a change of 4.1% among films, against a bar of 3.5% and 19% for predicting no change", "least_change_taken_as_resolved": "7%"}, "dielectric constant κ": {"bar": "missed, with an error in a change of 37% (45% among films), against a bar of 15% and 90% for predicting no change", "least_change_taken_as_resolved": "57%"}, "mean bond length": {"bar": "missed, with an error in a change of 2.7% among films, against a bar of 2% and 22% for predicting no change", "least_change_taken_as_resolved": "4%"}, "mean coordination number": {"bar": "missed, with an error in a change of 13% (15% among films), against a bar of 10% and 69% for predicting no change", "least_change_taken_as_resolved": "17%"}}}, "atoms_in_the_cell": {"Ga": 11, "In": 19, "O": 63, "Zr": 9}, "density_g_per_cm3": 6.024, "youngs_modulus_gpa": 92.607, "mean_coordination": 5.359, "mean_bond_length_angstrom": 2.088, "formation_energy_ev_per_atom": -2.303, "static_dielectric_constant": 17.456, "refractive_index": 2.055, "bulk_modulus_gpa": 86.957, "shear_modulus_gpa": 35.012, "electronic_dielectric_constant": 4.063, "hse06_gap_between_levels_at_gamma_ev": 3.254, "failures": [], "structure_from_the_learned_potential": {"cubic_cell_side_angstrom": 10.987, "positions_angstrom": {"Ga": [[6.495, 0.26, 3.446], [8.352, 9.699, 5.765], [4.061, 0.254, 2.213], [6.723, 8.023, 2.432], [2.517, 2.844, 9.352], [6.491, 5.537, 1.405], [2.102, 8.552, 8.599], [2.063, 4.336, 1.175], [3.967, 8.348, 1.459], [3.533, 3.085, 3.505], [0.802, 6.932, 10.687]], "In": [[1.89, 10.644, 10.704], [7.044, 3.837, 4.08], [1.872, 1.372, 6.058], [9.74, 4.773, 1.873], [5.911, 8.206, 9.362], [5.715, 6.985, 6.59], [0.072, 4.467, 5.315], [0.717, 9.463, 5.606], [4.794, 2.474, 0.446], [8.739, 6.817, 4.838], [7.527, 3.178, 9.98], [0.953, 6.99, 3.13], [6.888, 1.167, 6.28], [8.045, 4.398, 6.798], [9.02, 7.581, 10.879], [4.324, 3.424, 6.838], [2.243, 6.028, 6.942], [4.539, 9.811, 5.598], [7.318, 10.858, 0.379]], "O": [[8.358, 0.051, 7.159], [5.073, 4.13, 3.606], [10.058, 9.42, 8.586], [1.789, 6.046, 4.885], [6.715, 10.236, 5.08], [0.874, 4.445, 7.279], [7.807, 5.072, 2.577], [3.193, 2.743, 5.235], [0.306, 8.893, 3.52], [6.36, 3.149, 6.555], [7.229, 7.144, 0.799], [3.036, 10.018, 1.327], [2.724, 4.664, 2.853], [5.49, 9.284, 2.056], [3.272, 1.302, 10.327], [10.481, 6.468, 9.412], [9.081, 9.471, 0.652], [0.817, 3.247, 9.938], [8.248, 4.675, 8.768], [2.941, 10.118, 8.905], [5.765, 2.037, 9.517], [6.012, 4.298, 0.178], [1.255, 8.643, 10.301], [9.439, 3.916, 10.867], [3.419, 4.313, 8.485], [9.133, 2.712, 2.254], [5.486, 6.568, 2.587], [9.861, 8.549, 5.848], [9.469, 10.794, 4.498], [3.311, 1.974, 2.089], [4.952, 8.773, 7.519], [7.036, 5.625, 5.366], [7.349, 1.754, 4.261], [2.172, 5.942, 0.258], [5.039, 0.555, 6.903], [3.362, 3.856, 10.937], [10.313, 5.734, 3.738], [5.73, 0.955, 1.476], [4.695, 0.27, 3.914], [7.874, 10.79, 2.389], [10.6, 6.763, 1.19], [9.016, 3.52, 5.096], [3.001, 1.866, 7.816], [8.282, 8.225, 3.364], [4.153, 5.46, 6.062], [2.929, 7.4, 2.659], [0.417, 2.413, 4.779], [7.955, 7.773, 9.135], [9.696, 2.528, 8.103], [9.678, 5.846, 6.603], [4.655, 7.8, 4.894], [5.519, 6.215, 8.639], [4.495, 7.519, 10.881], [10.608, 0.647, 2.155], [2.743, 6.832, 8.789], [0.166, 0.652, 10.226], [1.192, 8.006, 7.105], [8.555, 1.364, 10.527], [7.677, 7.968, 6.514], [2.512, 10.436, 5.437], [5.958, 10.224, 9.918], [0.508, 3.547, 1.613], [0.336, 0.244, 6.932]], "Zr": [[3.974, 6.072, 3.973], [4.578, 0.383, 8.818], [9.663, 1.763, 3.912], [9.483, 7.716, 7.798], [10.377, 2.073, 0.573], [10.017, 0.441, 8.397], [10.411, 4.241, 8.833], [9.713, 9.835, 2.586], [4.007, 5.703, 9.911]]}}, "structure_relaxed_by_dft": {"cubic_cell_side_angstrom": 10.961, "positions_angstrom": {"Ga": [[6.479, 0.253, 3.427], [8.333, 9.649, 5.736], [4.042, 0.254, 2.216], [6.719, 8.016, 2.437], [2.499, 2.84, 9.338], [6.462, 5.54, 1.395], [2.081, 8.543, 8.58], [2.045, 4.305, 1.192], [3.971, 8.32, 1.479], [3.513, 3.072, 3.508], [0.847, 6.902, 10.632]], "In": [[1.872, 10.627, 10.7], [7.028, 3.82, 4.064], [1.862, 1.379, 6.053], [9.695, 4.766, 1.855], [5.91, 8.193, 9.341], [5.716, 6.959, 6.583], [0.119, 4.45, 5.279], [0.704, 9.449, 5.584], [4.789, 2.472, 0.444], [8.731, 6.771, 4.811], [7.504, 3.193, 9.903], [0.956, 6.95, 3.106], [6.875, 1.151, 6.272], [8.07, 4.34, 6.779], [9.023, 7.565, 10.851], [4.332, 3.409, 6.849], [2.24, 5.998, 6.958], [4.522, 9.789, 5.587], [7.309, 10.84, 0.376]], "O": [[8.326, 0.018, 7.145], [5.064, 4.119, 3.561], [10.041, 9.394, 8.541], [1.786, 6.028, 4.893], [6.695, 10.194, 5.057], [0.88, 4.391, 7.264], [7.778, 5.085, 2.58], [3.188, 2.747, 5.246], [0.323, 8.861, 3.498], [6.363, 3.132, 6.563], [7.229, 7.144, 0.798], [3.019, 9.98, 1.335], [2.686, 4.657, 2.878], [5.494, 9.297, 2.06], [3.267, 1.293, 10.316], [10.484, 6.432, 9.363], [9.075, 9.461, 0.636], [0.793, 3.25, 9.923], [8.228, 4.737, 8.742], [2.921, 10.109, 8.897], [5.738, 2.059, 9.473], [5.968, 4.323, 0.143], [1.217, 8.645, 10.287], [9.393, 3.911, 10.829], [3.405, 4.319, 8.471], [9.065, 2.698, 2.231], [5.451, 6.579, 2.567], [9.848, 8.493, 5.823], [9.471, 10.755, 4.49], [3.282, 1.975, 2.076], [4.928, 8.762, 7.504], [7.035, 5.585, 5.354], [7.335, 1.745, 4.26], [2.202, 5.943, 0.326], [5.016, 0.568, 6.877], [3.348, 3.841, 10.919], [10.296, 5.71, 3.712], [5.724, 0.965, 1.481], [4.676, 0.291, 3.922], [7.89, 10.791, 2.38], [10.589, 6.728, 1.165], [9.016, 3.503, 5.055], [2.995, 1.858, 7.809], [8.287, 8.21, 3.361], [4.152, 5.441, 6.057], [2.926, 7.399, 2.696], [0.427, 2.401, 4.741], [7.949, 7.758, 9.119], [9.577, 2.556, 8.059], [9.687, 5.805, 6.582], [4.666, 7.782, 4.882], [5.488, 6.205, 8.623], [4.503, 7.505, 10.864], [10.599, 0.649, 2.137], [2.673, 6.801, 8.833], [0.159, 0.657, 10.19], [1.188, 7.982, 7.078], [8.533, 1.361, 10.456], [7.668, 7.926, 6.509], [2.498, 10.417, 5.427], [5.947, 10.212, 9.897], [0.476, 3.534, 1.617], [0.316, 0.274, 6.918]], "Zr": [[3.967, 6.053, 3.983], [4.557, 0.38, 8.795], [9.633, 1.751, 3.893], [9.47, 7.672, 7.768], [10.329, 2.062, 0.564], [9.965, 0.437, 8.388], [10.381, 4.255, 8.801], [9.715, 9.8, 2.567], [4.01, 5.681, 9.923]]}}, "run_times": ["melt and quench on the learned potential PET-MAD-S 1.6 (with VASP's single points, to correct its pressure), 6 runs (99 to 102 atoms): 2,902 to 4,766 s each on 16 vCPUs (AMD EPYC).", "r²SCAN+rVV10 relaxation in VASP, 6 runs (99 to 102 atoms): 2,574 to 8,181 s each on 16 vCPUs (AMD EPYC, Intel Xeon).", "r²SCAN response to a field in VASP, 4 runs (99 to 102 atoms): 1,965 to 3,353 s each on 16 vCPUs (AMD EPYC).", "r²SCAN+rVV10 force constants in VASP, 4 runs (99 to 102 atoms): 1,801 to 3,160 s each on 16 vCPUs (AMD EPYC).", "r²SCAN+rVV10 elastic constants in VASP, 6 runs (99 to 102 atoms): 2,610 to 3,713 s each on 16 vCPUs (AMD EPYC).", "HSE06 levels in VASP, 4 runs (99 to 102 atoms): 355 to 460 s each on 16 vCPUs (AMD EPYC).", "r²SCAN optical spectrum in VASP, 4 runs (99 to 102 atoms): 1,709 to 4,287 s each on 16 vCPUs (AMD EPYC, Intel Xeon)."]}